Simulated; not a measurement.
{"formula": "YRh2Au", "space_group": "P4/mmm", "property": "band gap", "method": {"name": "HSE06, without phonons or spin–orbit coupling", "program": "dft", "known_error": "In our tests HSE06 closed several narrow gaps, of up to 0.3 eV, and an optical one of 0.75 eV. A zero can also be false where the real crystal has a lower symmetry."}, "notes": ["The remaining notes are on the crystal's structure and ground state.", "The magnetic orders were compared without spin–orbit coupling, which is strong on Rh, and can change which is lowest."], "caution": "The crystal's structure or ground state is in some doubt; see the notes after the results.", "structure": {"cell": {"a": 4.17, "c": 3.938}, "sites": [["Y", "1a", 0, 0, 0], ["Rh", "2e", 0, 0.5, 0.5], ["Au", "1c", 0.5, 0.5, 0]], "relaxed_in": "r²SCAN", "starting_structure": "a calculated one from the Alexandria database"}, "values": {"band_gap_eV": 0.0}, "ground_state": {"method": "r²SCAN", "program": "dft", "energy_above_hull_meV_per_atom": 52, "band_gap_eV": 0.0, "band_gap_with_spin_orbit_eV": 0.0, "magnetic_order": "ferromagnetic"}, "notes_on_the_results": {"notes": ["Neither spin has a gap at the Fermi level in HSE06.", "The remaining notes are on the crystal's structure and ground state.", "DFT often gives a metal weak moments that the real one lacks, so this one's may not be real."]}, "run_times": {"this_property": ["HSE06 single point with band energies (4 atoms, 250 k-points, bands at 10 k-points, spin-polarised): 32 s on 16 vCPUs (AMD EPYC).", "HSE06 single point (4 atoms, 250 k-points, spin-polarised): 18 s on 16 vCPUs (AMD EPYC).", "Together these used 13 vCPU-minutes."]}}